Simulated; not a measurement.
{"formula": "KNdSiS4", "space_group": "P2_1", "property": "relaxed structure and formation energy", "method": {"name": "r²SCAN+rVV10", "program": "our DFT code", "known_error": "On compounds with a large volume per atom in our tests, it missed measured formation enthalpies by 0.06 eV per atom and volumes by 1.7% on average. Its competing phases and elements may have used any of our builds. Put on one zero, their energies agreed within 0.13 meV per atom in nine of ten, but about one magnetic run in fifty ended in another state."}, "notes": ["A learned potential took the relaxation's first steps, and DFT finished it. No distortion of lower symmetry was looked for, except any that an order of spins or orbitals brings, so the crystal may be unstable against one.", "The hull is built from a list of measured and predicted phases of these elements, in the same method. Most of those were relaxed by a learned potential and then loosely by DFT, which in a few left the potential's cell as it was.", "A label such as S1 counts that element's sites, in the structure's order.", "The formation energy is relative to bcc K, double hcp Nd, diamond Si and orthorhombic S₈.", "Nd is calculated as trivalent, with its 4f electrons held in the core, so their moment and levels are left out. Its PAW file is pslibrary's, regenerated with an added f projector that was set by agreement with VASP.", "Holding 4f in the core leaves false steps in formation energy from one lanthanide to the next. The energy above the hull mostly cancels these steps. A frozen 4f shell overstates the lanthanides' contraction. In our r²SCAN tests against measured cells, insulators' volumes were typically 2% too large with Pr or Nd and 1 to 2% too small with Dy to Tm, against 0.5% too large with Y, La or Lu.", "The gap in r²SCAN+rVV10 is usually too narrow, but the 4f levels that are left out, above all Pr's and Tb's, can really lie inside a wide gap, and make the real one narrower still."], "structure": {"cell": {"a": 6.491, "b": 6.612, "c": 8.554, "beta": 107.76}, "sites": [["K", "2a", 0.2244, 0, 0.433], ["Nd", "2a", 0.2708, 0.0147, 0.9488], ["Si", "2a", 0.2849, 0.487, 0.1857], ["S", "2a", 0.0904, 0.4865, 0.3411], ["S", "2a", 0.0971, 0.4497, 0.9353], ["S", "2a", 0.4817, 0.7502, 0.2187], ["S", "2a", 0.4829, 0.75, 0.7674]], "relaxed_in": "r²SCAN+rVV10", "before_relaxation": {"source": "a calculated one from the Open Quantum Materials Database", "space_group": "P2_1", "cell": {"a": 6.533, "b": 6.638, "c": 8.734, "beta": 107.64}, "sites": [["K", "2a", 0.2227, 0, 0.4329], ["Nd", "2a", 0.2703, 0.0186, 0.9499], ["Si", "2a", 0.2839, 0.4903, 0.1825], ["S", "2a", 0.0889, 0.4897, 0.335], ["S", "2a", 0.096, 0.4504, 0.9368], ["S", "2a", 0.4816, 0.7542, 0.2143], ["S", "2a", 0.4829, 0.7538, 0.7717]]}}, "values": {"formation_energy_eV_per_atom": -1.661, "energy_above_hull_meV_per_atom": 0, "band_gap_eV": 2.98, "gap_is_direct": false, "least_direct_gap_eV": 3.04, "density_g_per_cm3": 3.23, "volume_Å3_per_atom": 24.98, "magnetic_order_without_4f_moments": "none", "dimensions_of_bonding": 3, "is_polar": true, "nearest_neighbours_Å": {"Si–S": 2.09, "Nd–S": 2.85, "K–S": 3.21}, "neighbours": {"K": "8 S at 3.21 to 3.53 Å", "Nd": "7 S at 2.85 to 3.08 Å [2 more S at 3.89 to 3.94 Å]", "Si": "4 S (1 at 2.09 and 3 at 2.13 Å) [SiS₄ tetrahedron, angles 102 to 114°]", "S1": "1 Si at 2.09 Å, 1 Nd at 2.85 Å and 3 K (1 at 3.21, 1 at 3.36 and 1 at 3.53 Å)", "S2": "1 Si at 2.13 Å, 2 Nd at 2.88 and 3.08 Å and 1 K at 3.22 Å", "S3 and S4": "1 Si at 2.13 Å, 2 Nd at 2.89 to 2.94 Å and 2 K at 3.28 to 3.43 Å"}, "shortest_distances_of_other_pairs_Å": {"Nd–Si": 3.42, "K–Si": 3.8}, "lowest_mixture_of_other_formulas": [{"formula": "K2Si2S5", "space_group": "C2/c", "share_of_atoms": 0.643, "formation_energy_eV_per_atom": -1.167, "structure_is_from": "OQMD"}, {"formula": "Nd2S3", "space_group": "Pnma", "share_of_atoms": 0.357, "formation_energy_eV_per_atom": -2.419, "structure_is_from": "the Materials Project"}], "energy_above_that_mixture_meV_per_atom": -47}, "measured": ["Measured on KNdSiS4 (monoclinic): density 3.211 g/cm³ (single crystal, X-ray density)."], "notes_on_the_results": {"notes": ["Through its 7 S, Nd shares edges with 2 Nd and 3 Si, and corners with 2 Nd and 1 Si. Through its 4 S, Si shares edges with 3 Nd, and a corner with 1 Nd. That count leaves out K.", "Another structure of this formula, one built by analogy with a form of KLaSiS₄, in space group P2_1/m, lies 3 meV per atom above the crystal, which counts as a tie, and has nearly the same volume.", "No moments survive from a start with parallel spins.", "The band gap is indirect, from Γ to a point near k = (0.45, 0, −0.06). The least direct gap lies at a point near k = (0.43, 0, −0.17). Here k is in the reciprocal axes of the conventional cell."]}, "run_times": {"relaxation_and_ground_state": ["Our DFT code, r²SCAN+rVV10 single point (14 atoms, 24 k-points, spin-polarised): 46 s on 4 vCPUs (Intel Xeon).", "Our DFT code, r²SCAN+rVV10 single point (14 atoms, 120 k-points): 20 s on 16 vCPUs (Intel Xeon).", "Our DFT code, r²SCAN+rVV10 relaxation (14 atoms, 24 k-points, 7 steps): 12 s on 16 vCPUs (Intel Xeon).", "Our DFT code, r²SCAN+rVV10 single point with band energies, 2 runs (14 atoms, 24 k-points): 7 s (bands at 35 k-points) and 14 s (bands at 76 k-points) on 16 vCPUs (Intel Xeon).", "Our DFT code, r²SCAN+rVV10 single point with band energies, 2 runs (14 atoms, 24 k-points): 11 s (bands at 10 k-points) and 24 s (bands at 20 k-points) on 4 vCPUs (Intel Xeon).", "Together these used 20 vCPU-minutes."]}}